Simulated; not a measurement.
{"reaction": "[Ru(H₂O)₆]²⁺ + SO₄²⁻ ⇌ [Ru(SO₄)(H₂O)₅] + H₂O", "what": "Binding of SO₄²⁻, to give Ru(II) with 1 × sulfate, at a net charge of 0", "ligand": {"name": "sulfate", "as_a_neutral_molecule": "H₂SO₄", "SMILES_without_its_movable_protons,_and_with_its_donors_numbered": "[O-:1]S([O-:2])(=[O:3])=[O:4]"}, "about": "An equilibrium in water at 25 °C and infinite dilution, of the sort that decides what wet etches, cleans and polishes dissolve and keep in solution. A complex here has one central atom, and is given in its lowest form found, with whatever number of bound waters that has. Ions and ligands are crossed to fill series, so many of these species would really precipitate, polymerise or react further, or form too slowly to be seen, and none of that is considered.", "series": ["Binding of SO₄²⁻, to give M(II) with 1 × sulfate, at a net charge of 0", "Binding of L, with a charge of −2, to give Ru(II) with 1 × L, at a net charge of 0", "Binding of SO₄²⁻, to give Ru(II) with n × sulfate, at a net charge of +2 − 2n"], "method": {"solvent": "There are two models of the water, both inside a continuum. The fuller one gives each solute 12 explicit outer waters, beyond any that are bound to its centre. The other has no outer waters. The continuum has no hydrogen bonds, and hydrates small or highly charged ions too weakly, so without outer waters a reaction that neutralises charge is often too favourable by many powers of ten.", "structures": "The learned potential OrbMol-v2, with a cheap continuum and corrections from DFT, searched the number of bound waters, the donors, the protons' places, the shape and the conformation. The lowest forms were then relaxed in B3LYP-D4 by PySCF, in C-PCM water with SMD's radii, with def2-SVP on H to F, def2-TZVP on heavier atoms (less the main groups' f functions), and diffuse functions on N, chalcogens and halogens. They were ranked by their free energy in ωB97M-V, the main method, less 8 kJ/mol for each bound water, which is our estimate of its gain from outer waters. The lowest was given outer waters, as were any close second and any likely form with one or two more bound waters, which may last only among outer ones. The lowest of those was then taken, by that method and the potential's vibrations, or by DFT's own where those were in doubt. It's used in every method. The model with no outer waters uses the form from which that cluster was begun, which needn't be its own lowest. Except under its clusters, a species is described below as it is with no outer waters.", "outer_waters": "The learned potential searched about 250 arrangements of the outer waters on that form, and B3LYP-D4 relaxed the whole of the likeliest cluster in which the solute keeps its protons and ligands. Its vibrations are from one-sided differences of DFT's forces, less the potential's estimate of their anharmonic error. A solute X has the chemical potential of X(H₂O)₁₂, less that of (H₂O)₁₂ at a twelfth of the liquid's concentration. One minimum so stands for the liquid's many arrangements. Bound waters may come off as it relaxes, which leaves more than 12 outer ones, and those further ones are subtracted at water's own chemical potential. The solute's conformation isn't searched again among the waters, so it may keep an inner hydrogen bond that they would really open. A free ligand, or an ion with only water's ligands, usually has the mean of two or three independent searches. Any CCSD(T) value with outer waters is ωB97M-V's, plus what CCSD(T) changes in the reaction without them, in which each proton is for this counted as H₃O⁺ less H₂O. There is none if a species has another form among the waters.", "free_energies": "All methods share the terms for nuclear motion: a rigid rotor with B3LYP-D4's unscaled harmonic vibrations, from differences of its forces, with Grimme's free-rotor entropy for modes under about 100 cm⁻¹. Small imaginary wavenumbers, which waters' nearly free turns often give, count as real. The terms include the spin's multiplicity and the symmetry number, which for a complex and its clusters is that of its donors on the nearest ideal polyhedron, halved if it's chiral and its ligand isn't. A linear complex has the whole molecule's, if that is larger. Other forms, conformers and orbital degeneracy aren't counted. Solutes are at 1 mol/L, and water is the pure liquid.", "energies": "Final energies are single points by PySCF, in the def2-TZVPD basis with density fitting, in SMD's continuum of water at 25 °C, with SMD18's radii for Br and I and at least 2 Å for each metal. Elements past Kr have def2's scalar-relativistic core potentials, and there is no other relativity, no spin–orbit coupling and no counterpoise correction. The second continuum is C-PCM, with 1.2 times the van der Waals radii (1.32 Å for H, and at least 2.4 Å for metals) and no surface tensions. The values in a vacuum are on the same structures. There most ions with two or more negative charges don't bind their last electrons, which only the basis holds in. CCSD(T) is a composite estimate of its basis limit in a vacuum, with ωB97M-V's solvation energy added: Hartree–Fock in quadruple zeta, MP2's correlation extrapolated from triple and quadruple zeta (both by PySCF), and Psi4's DLPNO-CCSD(T) less its local MP2 in triple zeta, with its normal cut-offs, but for a tight one on pairs and looser ones on triples. The bases are jun-cc-pV(n+d)Z for H, B to F and Al to Cl, cc-pwCVnZ for the d block, and aug-cc-pwCVnZ less its highest diffuse shell for the heavier p block, with core potentials from Cu on. The d block's outer cores and the heavier p block's d shells are correlated, and other cores are frozen. On 14 small reactions of ours, the local approximation was 0.014 eV (0.6% of their mean size) from canonical CCSD(T) on average, and at most 0.04 eV (3%), and bound every complex a little too weakly.", "water": "With outer waters, a water molecule's chemical potential is the step from (H₂O)₁₂ to (H₂O)₁₃, by the means of about 16 searches of each. Without them, it's that of one molecule in the continuum, at 55.34 mol/L.", "properties": "Charges, spins and Wiberg's bond orders are of ωB97M-V's orbitals in SMD, in intrinsic atomic orbitals that are built on the free atoms' Hartree–Fock orbitals. The frontier levels are that calculation's too, where the lowest empty one is often a diffuse state, and the dipole is about the centre of mass.", "tests": "Of 464 species that were searched again with twice the starts, 13 came out over 14 kJ/mol lower with outer waters, which is 2.5 powers of ten in a constant, and 13 as much higher. The largest fall was 25 kJ/mol. Of 925 searches of outer waters on ions that had several, 1 ended over 25 kJ/mol above their middle one, or the lower of two. Such a stray is left out, but wouldn't be noticed in a complex with a ligand, which nearly always has only one. In 189 reactions with no outer waters, ωB97M-V/def2-QZVPPD was 2.9 kJ/mol from the main method on average (4.2% of their free energies' mean size). In 189 reactions with no outer waters, ωB97M-V by Psi4 was 0.9 kJ/mol from the main method on average (1.3% of their free energies' mean size).", "runs": "The runs below include those on rival forms, whose warnings needn't apply to the forms that are used."}, "doubts": ["Some of these results are doubtful; see the notes after them."], "results": [{"model": "with 12 outer waters", "equation": "[Ru(H₂O)₆]²⁺ + SO₄²⁻ ⇌ [Ru(SO₄)(H₂O)₅] + H₂O", "known_error": "Against 553 binding constants that were measured, or follow from measured constants, ωB97M-V's values with 12 outer waters were 2.5 powers of ten off on average (50% of their mean size), with a mean error of +1.8. The other methods' average misses were: PBE0-D3(BJ) 3.3, r²SCAN-D4 2.9, CCSD(T) 2.5 (on 131). Between like-charged cases that differ only in the ion or the ligand, the 2741 changes were off by 67% of their measured mean size, and 92% of the 1754 of a power of ten or more had the right sign. Within one oxidation state, the 2708 changes were off by 67% of their measured mean size, and 92% of the 1736 of a power of ten or more had the right sign. The check of ωB97M-V, whose marks were 2 powers of ten, 50% and 85%, was missed. For the 270 with a ligand that we class, like this one, as binding by one donor, the mean error was +0.3, with a standard deviation of 1.9. For the 77 with this case's charges, the mean error was +2.1, with a standard deviation of 2.1. For the 24 with this ligand, the mean error was +0.9, with a standard deviation of 1.7. Too few have this ion to give an error for those.", "scatter": "Independent searches of one solute's outer waters scatter by about 6 kJ/mol, which here is a standard deviation of about 1.3 in the value.", "log₁₀ K of binding": {"ωB97M-V": 4.0, "PBE0-D3(BJ)": 5.5, "r²SCAN-D4": 5.1, "CCSD(T)": 5.0}, "agreement": "The 4 methods agree in sign, and span 1.5, or 38% of ωB97M-V's value. They share the structures and the model of the water, whose errors aren't in that spread."}, {"model": "with no outer waters", "equation": "[Ru(H₂O)₆]²⁺ + SO₄²⁻ ⇌ [Ru(SO₄)(H₂O)₅] + H₂O", "known_error": "Against 553 binding constants that were measured, or follow from measured constants, ωB97M-V's values with no outer waters were 9.3 powers of ten off on average (185% of their mean size), with a mean error of +9.3. The other methods' average misses were: PBE0-D3(BJ) 10.0, r²SCAN-D4 10.1, LC-ωPBE-D3(BJ) 10.4, CCSD(T) 9.1 (on 188). Between like-charged cases that differ only in the ion or the ligand, the 2741 changes were off by 121% of their measured mean size, and 93% of the 1754 of a power of ten or more had the right sign. Within one oxidation state, the 2708 changes were off by 120% of their measured mean size, and 93% of the 1736 of a power of ten or more had the right sign. The check of ωB97M-V, whose marks were 2 powers of ten, 50% and 85%, was missed. For the 270 with a ligand that we class, like this one, as binding by one donor, the mean error was +6.9, with a standard deviation of 5.1. For the 77 with this case's charges, the mean error was +10.2, with a standard deviation of 3.4. For the 24 with this ligand, the mean error was +8.6, with a standard deviation of 3.5. Too few have this ion to give an error for those.", "log₁₀ K of binding": {"ωB97M-V": 11.5, "PBE0-D3(BJ)": 12.6, "r²SCAN-D4": 13.5, "LC-ωPBE-D3(BJ)": 11.6, "CCSD(T)": 12.5}, "agreement": "The 5 methods agree in sign, and span 2.0, or 17% of ωB97M-V's value. They share the structures and the model of the water, whose errors aren't in that spread.", "in_another_continuum": {"ωB97M-V in C-PCM": 17.7}}], "free_energy's_parts_kJ_per_mol": {"ωB97M-V energy in a vacuum": -1650.3, "ωB97M-V SMD solvation": 1566.7, "B3LYP-D4 nuclear motion, with spin and symmetry": 18.2, "total with no outer waters": -65.4, "ωB97M-V change to the model with outer waters": 42.7, "total with 12 outer waters": -22.7}, "species": [{"species": "[Ru(H₂O)₆]²⁺", "spin": "singlet", "spins_tried": ["singlet"], "coordination_number": 6, "shape": "octahedral", "bonds_to_the_centre": [{"donor": "H₂O", "B3LYP-D4_lengths_Å": [2.135, 2.136, 2.136, 2.136, 2.136, 2.136], "ωB97M-V_bond_orders": [0.29, 0.29, 0.29, 0.29, 0.29, 0.29]}], "ωB97M-V_charges_e": {"Ru": 0.95, "H₂O, on average": 0.18}, "most_positive_proton": {"on": "O", "ωB97M-V_charge_e": 0.436, "B3LYP-D4_bond_length_Å": 0.972}, "ωB97M-V_levels_eV": {"highest filled": -8.436, "lowest empty": 0.302}, "ωB97M-V_dipole_D": 0.05, "ωB97M-V_SMD_solvation_energy_kJ_per_mol": -910.0, "CCSD_T1_diagnostic": 0.0131, "B3LYP-D4_zero_point_energy_kJ_per_mol": 397.6, "B3LYP-D4_symmetric_stretch_of_the_bonds_to_the_centre_cm⁻¹": 395, "symmetry_number": 24, "searched": {"relaxations by the learned potential": 264, "constitutions ranked by DFT": 4, "forms that DFT began to relax": 5}, "its_clusters_with_outer_waters": [{"hydrogen_bonds_given_to_the_outer_waters": 12, "hydrogen_bonds_taken_from_them": 4, "ωB97M-V_charge_on_them_e": 0.64, "B3LYP-D4_bonds_to_the_centre_Å": {"H₂O": [2.15, 2.151, 2.154, 2.156, 2.156, 2.159]}, "ωB97M-V_chemical_potential_less_that_with_no_outer_waters_kJ_per_mol": -32.8}, {"hydrogen_bonds_given_to_the_outer_waters": 12, "hydrogen_bonds_taken_from_them": 5, "ωB97M-V_charge_on_them_e": 0.59, "B3LYP-D4_bonds_to_the_centre_Å": {"H₂O": [2.145, 2.152, 2.152, 2.159, 2.161, 2.165]}, "ωB97M-V_chemical_potential_less_that_with_no_outer_waters_kJ_per_mol": -34.3}, {"hydrogen_bonds_given_to_the_outer_waters": 12, "hydrogen_bonds_taken_from_them": 5, "ωB97M-V_charge_on_them_e": 0.61, "B3LYP-D4_bonds_to_the_centre_Å": {"H₂O": [2.147, 2.152, 2.154, 2.155, 2.155, 2.16]}, "ωB97M-V_chemical_potential_less_that_with_no_outer_waters_kJ_per_mol": -34.3}]}, {"species": "SO₄²⁻", "spin": "singlet", "ωB97M-V_most_negative_donor's_charge_e": -1.14, "ωB97M-V_levels_eV": {"highest filled": -9.054, "lowest empty": 1.174}, "ωB97M-V_dipole_D": 0.01, "ωB97M-V_SMD_solvation_energy_kJ_per_mol": -984.4, "CCSD_T1_diagnostic": 0.0166, "B3LYP-D4_zero_point_energy_kJ_per_mol": 39.5, "symmetry_number": 12, "searched": {"relaxations by the learned potential": 176, "constitutions ranked by DFT": 1, "forms that DFT began to relax": 1}, "its_clusters_with_outer_waters": [{"hydrogen_bonds_given_to_the_outer_waters": 0, "hydrogen_bonds_taken_from_them": 10, "ωB97M-V_charge_on_them_e": -0.57, "ωB97M-V_chemical_potential_less_that_with_no_outer_waters_kJ_per_mol": -30.4}, {"hydrogen_bonds_given_to_the_outer_waters": 0, "hydrogen_bonds_taken_from_them": 9, "ωB97M-V_charge_on_them_e": -0.55, "ωB97M-V_chemical_potential_less_that_with_no_outer_waters_kJ_per_mol": -24.2}, {"hydrogen_bonds_given_to_the_outer_waters": 0, "hydrogen_bonds_taken_from_them": 10, "ωB97M-V_charge_on_them_e": -0.57, "ωB97M-V_chemical_potential_less_that_with_no_outer_waters_kJ_per_mol": -30.1}]}, {"species": "[Ru(SO₄)(H₂O)₅]", "spin": "singlet", "spins_tried": ["singlet"], "coordination_number": 6, "shape": "octahedral", "opposite_each_other": ["H₂O and H₂O", "H₂O and H₂O", "H₂O and sulfuryl O of SO₄"], "bonds_to_the_centre": [{"donor": "sulfuryl O of SO₄", "B3LYP-D4_lengths_Å": [2.12], "ωB97M-V_bond_orders": [0.34]}, {"donor": "H₂O", "B3LYP-D4_lengths_Å": [2.136, 2.138, 2.146, 2.146, 2.159], "ωB97M-V_bond_orders": [0.31, 0.31, 0.28, 0.28, 0.27]}], "ωB97M-V_charges_e": {"Ru": 0.91, "SO₄": -1.58, "H₂O, on average": 0.13}, "most_positive_proton": {"on": "O", "ωB97M-V_charge_e": 0.434, "B3LYP-D4_bond_length_Å": 0.972}, "ωB97M-V_levels_eV": {"highest filled": -8.02, "lowest empty": 0.526}, "ωB97M-V_dipole_D": 24.68, "ωB97M-V_SMD_solvation_energy_kJ_per_mol": -296.9, "CCSD_T1_diagnostic": 0.0156, "B3LYP-D4_zero_point_energy_kJ_per_mol": 379.5, "symmetry_number": 4, "searched": {"relaxations by the learned potential": 660, "constitutions ranked by DFT": 36, "forms that DFT began to relax": 7}, "B3LYP-D4_harmonic_wavenumbers_cm⁻¹": "111i 46 53 100 111 114 118 125 134 158 167 181 190 240 261 268 367 372 379 385 392 412 423 452 476 542 555 569 573 602 621 664 671 680 702 707 919 945 975 985 1051 1139 1591 1597 1597 1599 1604 3180 3197 3727 3728 3738 3779 3781 3797 3799 3808", "B3LYP-D4_atoms_Å": "Ru 0.000 0.000 0.000; O 0.293 -1.742 1.172; S -0.564 -2.977 0.936; O -0.371 -3.412 -0.476; O -1.989 -2.598 1.148; O -0.140 -4.016 1.876; O -0.241 1.797 -1.171; O -0.099 -1.146 -1.800; O -2.123 -0.127 0.222; O 0.103 1.132 1.821; O 2.129 0.125 -0.239; H -0.237 -2.085 -1.489; H 0.879 1.714 1.880; H -0.794 2.473 -0.745; H -0.871 -0.928 -2.346; H 2.427 -0.150 -1.123; H -2.276 -1.034 0.613; H 0.597 2.247 -1.370; H 0.163 0.553 2.600; H -2.474 0.507 0.867; H 2.600 -0.462 0.376", "its_clusters_with_outer_waters": [{"hydrogen_bonds_given_to_the_outer_waters": 8, "hydrogen_bonds_taken_from_them": 8, "ωB97M-V_charge_on_them_e": 0.15, "B3LYP-D4_bonds_to_the_centre_Å": {"sulfuryl O of SO₄": [2.115], "H₂O": [2.148, 2.152, 2.157, 2.159, 2.173]}, "ωB97M-V_chemical_potential_less_that_with_no_outer_waters_kJ_per_mol": -28.4}], "the_first_cluster's_B3LYP-D4_atoms_Å": "Ru 0.000 0.000 0.000; O 0.010 -1.382 1.601; S -0.952 -2.530 1.739; O -0.776 -3.435 0.564; O -2.338 -2.014 1.769; O -0.609 -3.233 2.993; O 0.134 1.521 -1.546; O -0.252 -1.615 -1.393; O -2.143 0.167 0.203; O 0.301 1.583 1.433; O 2.136 -0.180 -0.198; H -0.566 -2.405 -0.896; H 1.041 2.144 1.118; H -0.660 2.120 -1.584; H -0.871 -1.446 -2.159; H 2.334 -0.582 -1.084; H -2.417 -0.570 0.805; H 0.884 2.099 -1.279; H 0.569 1.243 2.336; H -2.371 1.014 0.657; H 2.532 -0.803 0.467; O 2.325 2.545 -0.211; H 2.621 1.608 -0.204; H 3.115 3.093 -0.332; O -1.653 -0.967 -3.561; H -2.295 -0.312 -3.191; H -0.909 -0.430 -3.911; O -3.376 0.706 -2.230; H -3.041 1.626 -2.223; H -3.060 0.372 -1.361; O 1.780 -1.912 3.990; H 0.952 -2.377 3.753; H 2.318 -1.970 3.168; O 0.922 0.692 3.859; H 1.574 1.231 4.332; H 1.257 -0.241 3.918; O -2.044 3.099 -1.532; H -1.949 4.013 -1.837; H -2.181 3.145 -0.556; O 3.116 -2.021 1.525; H 2.741 -2.823 1.076; H 4.078 -2.142 1.519; O 2.228 -1.422 -2.610; H 1.380 -1.766 -2.254; H 1.921 -0.743 -3.248; O -2.165 2.699 1.171; H -2.588 3.116 1.936; H -1.240 2.477 1.437; O 0.711 0.488 -4.018; H 0.889 1.167 -4.685; H 0.530 0.973 -3.176; O 1.878 -4.126 0.327; H 2.130 -4.368 -0.577; H 0.919 -3.892 0.292; O 1.250 -5.374 2.835; H 1.640 -5.153 1.967; H 0.572 -4.675 2.950"}], "notes_on_the_results": {"doubts": ["[Ru(H₂O)₆]²⁺: In a cluster with outer waters: It has an imaginary wavenumber of 140i cm⁻¹, which was counted as real, so it may not be a minimum.", "[Ru(SO₄)(H₂O)₅]: It has an imaginary wavenumber of 111i cm⁻¹, which was counted as real, so it may not be a minimum."]}, "run_times": ["a search by a learned potential (OrbMol-v2, with a cheap continuum), with single points by B3LYP-D4 in C-PCM water in PySCF, 3 runs (3 to 19 atoms): 18 to 139 s each on 8 vCPUs (AMD EPYC).", "relaxation of the likeliest forms by B3LYP-D4 in C-PCM water, in PySCF, 3 runs (19 to 21 atoms): 205 to 844 s each on 8 vCPUs (AMD EPYC).", "a search by a learned potential (OrbMol-v2, with a cheap continuum), with single points and forces by B3LYP-D4 in C-PCM water in PySCF (19 atoms): 185 s on 8 vCPUs (AMD EPYC).", "relaxation of the likeliest forms by B3LYP-D4 in C-PCM water, in PySCF, 2 runs (3 to 5 atoms): 17 to 28 s each on 4 vCPUs (AMD EPYC).", "vibrations by B3LYP-D4 in C-PCM water, in PySCF, 2 runs (3 to 5 atoms): 5 to 33 s each on 4 vCPUs (AMD EPYC).", "def2-TZVPD single points in PySCF, in four functionals in SMD water, and in ωB97M-V also in C-PCM and a vacuum, 8 runs (3 to 21 atoms): 11 to 892 s each on 4 vCPUs (AMD EPYC, Intel Xeon).", "vibrations by B3LYP-D4 in C-PCM water, in PySCF, 2 runs (19 to 21 atoms): 309 to 540 s each on 16 vCPUs (Intel Xeon).", "a search of outer waters by a learned potential (OrbMol-v2, with a cheap continuum), 7 runs (41 to 57 atoms): 677 to 1,328 s each on 32 vCPUs (AMD EPYC).", "relaxation with outer waters by B3LYP-D4 in C-PCM water, in PySCF, 7 runs (41 to 57 atoms): 546 to 1,795 s each on 16 vCPUs (AMD EPYC, Intel Xeon).", "vibrations with outer waters by B3LYP-D4 in C-PCM water, in PySCF, 12 runs (41 to 57 atoms): 1,433 to 2,234 s each on 32 vCPUs (AMD EPYC, Intel Xeon).", "def2-TZVPD single points in PySCF, in three functionals in SMD water, 6 runs (41 to 55 atoms): 486 to 1,195 s each on 16 vCPUs (AMD EPYC, Intel Xeon).", "a search by a learned potential (OrbMol-v2, with a cheap continuum), with single points by B3LYP-D4 in C-PCM water in PySCF (21 atoms): 315 s on 16 vCPUs (AMD EPYC).", "a search by a learned potential (OrbMol-v2, with a cheap continuum), with single points and forces by B3LYP-D4 in C-PCM water in PySCF, 2 runs (21 atoms): 390 to 391 s each on 16 vCPUs (AMD EPYC).", "def2-TZVPD single points in PySCF, in three functionals in SMD water (57 atoms): 822 s on 32 vCPUs (AMD EPYC)."]}